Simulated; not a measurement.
{"formula": "C12H12BiBr3N2", "space_group": "P-1", "property": "effective masses", "method": {"name": "r²SCAN+rVV10 without spin–orbit coupling or phonons, as the bare bands' conductivity masses, averaged over each edge's carriers at 300 K", "program": "The DFT code and BoltzTraP2 26.3.1"}, "notes": ["A carrier's mass is the harmonic mean over directions.", "The distance to the next band is the least at one k-point, among the states within 0.1 eV of the edge.", "A density-of-states mass gives the effective density of states at 300 K, and can lie under the conductivity mass where a band isn't parabolic.", "Spin–orbit coupling on its heavy atoms can change the masses markedly.", "Coordinates of k are in the reciprocal axes of the conventional cell.", "The remaining notes are on the crystal's structure and ground state.", "Without spin–orbit coupling, the gap in r²SCAN+rVV10 of a compound of Pb, Bi or Po can be far wider than the real one, as it is in PbTe and Bi₂Te₃.", "With spin–orbit coupling a gap in r²SCAN+rVV10 is usually too narrow, so it needn't be nearer the real one than the gap without."], "caution": "Some of these results are doubtful; see the notes after them.", "values": {"electron_mass_mₑ": 1.9, "electron_masses_by_direction_mₑ": {"at 8° from [110]": 1.0, "at 4° from [1−10]": 2.1, "normal to the ab plane": 9.7}, "electron_density_of_states_mass_mₑ": 2.1, "effective_density_of_conduction_states_at_300_K_per_cm3": 7.4e+19, "conduction_bottom_at": "zone-boundary point k = (0.5, 0.5, 0)", "distance_to_the_next_conduction_band_eV": 0.06, "hole_mass_mₑ": 5.9, "hole_masses_by_direction_mₑ": {"at 9° from [110]": 3.5, "at 21° from [1−11]": 5.3, "at 18° from the normal to the ab plane": 25}, "hole_density_of_states_mass_mₑ": 5.0, "effective_density_of_valence_states_at_300_K_per_cm3": 2.8e+20, "valence_top_at": "zone-boundary point k = (0.5, 0.5, 0)", "distance_to_the_next_valence_band_eV": 0.08}, "structure": {"cell": {"a": 8.874, "b": 9.494, "c": 10.401, "alpha": 69.46, "beta": 69.43, "gamma": 78.55}, "sites": [["N", "2i", 0.1137, 0.1395, 0.2051], ["N", "2i", 0.2567, 0.2337, 0.7401], ["H", "2i", 0.0208, 0.6746, 0.888], ["H", "2i", 0.1097, 0.4191, 0.6636], ["H", "2i", 0.1582, 0.5108, 0.0894], ["H", "2i", 0.2568, 0.9672, 0.3038], ["H", "2i", 0.2866, 0.5034, 0.367], ["H", "2i", 0.2942, 0.6061, 0.6233], ["H", "2i", 0.3835, 0.7652, 0.2214], ["H", "2i", 0.4135, 0.5539, 0.1022], ["H", "2i", 0.4173, 0.062, 0.8149], ["H", "2i", 0.4318, 0.348, 0.3986], ["H", "2i", 0.4485, 0.1361, 0.2862], ["H", "2i", 0.4425, 0.6021, 0.8661], ["C", "2i", 0.0857, 0.2886, 0.1478], ["C", "2i", 0.1857, 0.3907, 0.1353], ["C", "2i", 0.2226, 0.3828, 0.6891], ["C", "2i", 0.242, 0.088, 0.2531], ["C", "2i", 0.3208, 0.338, 0.1837], ["C", "2i", 0.3267, 0.4864, 0.6659], ["C", "2i", 0.3476, 0.1828, 0.2437], ["C", "2i", 0.3956, 0.1834, 0.7718], ["C", "2i", 0.4106, 0.4585, 0.3237], ["C", "2i", 0.4325, 0.4421, 0.1757], ["C", "2i", 0.4731, 0.4354, 0.6957], ["C", "2i", 0.5055, 0.2798, 0.7516], ["Bi", "2i", 0.0721, 0.046, 0.7658], ["Br", "2i", 0.029, 0.7432, 0.4505], ["Br", "2i", 0.1912, 0.83, 0.0123], ["Br", "2i", 0.3086, 0.9058, 0.5939]], "relaxed_in": "r²SCAN+rVV10", "starting_structure": "a measured one from the Crystallography Open Database"}, "ground_state": {"method": "r²SCAN+rVV10", "program": "dft", "energy_above_hull_meV_per_atom": 172, "magnetic_order": "none"}, "notes_on_the_results": {"on_the_method": {"known_error": "We have no test on bands as narrow as its holes', whose masses depend strongly on the functional, and whose real carriers often hop as small polarons."}}, "run_times": {"this_property": ["r²SCAN+rVV10 single point with band energies, 5 runs (60 atoms, 12 k-points): from 21 s (bands at 42 k-points) to 72 s (bands at 320 k-points) on 16 vCPUs (AMD EPYC), summing to 4.6 min.", "BoltzTraP2, band interpolation and Boltzmann transport (60 atoms, 7 bands, 534 irreducible k-points): 6 s on 4 vCPUs (Intel Xeon).", "Together these used 74 vCPU-minutes."]}}